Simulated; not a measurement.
{"film": "amorphous In–Zn oxide (In:Zn = 1:5)", "defect": "two H in an oxygen vacancy", "method": "Plane-wave PAW DFT in VASP 6.6.1, with the potentials In_d, Ga_d_GW, Zn, O and H, at 450 eV, in a periodic amorphous cell of about 72 metal atoms, made self-consistent at the one k-point (¼, ¼, ¼). Each run begins with a rough one in PBEsol, which in a charged cell gives a BRMIX warning, as it starts from neutral atoms. Every run is a single point at a structure that r²SCAN relaxed in our DFT code, in a cell that a learned potential had quenched. A defect's structure is a minimum from a search about one site. It needn't be the lowest there, nor its charge the stable one. The cell has one defect for about 100 O, and a uniform background cancels any charge. Its O are matched to the perfect film's by the least movement, which also names any vacant site, and a distance from the defect is from the nearest of that site and its H. r²SCAN and LAK are meta-GGAs, and HSE06 is a screened hybrid. A quadrupole coupling, as NMR sees it, is C_Q = eQV_zz/h, where V_zz is the largest principal value in size of the electric field gradient at the nucleus, with the atoms at rest and no spin. η is that tensor's asymmetry, from 0 to 1, and near 1 the sign of C_Q means little. Q is 2.85783 for ²H, −25.58 for ¹⁷O, 772 for ¹¹⁵In, 107 for ⁷¹Ga and 122 for ⁶⁷Zn, in mb (Pyykkö, Mol. Phys. 116, 1328, 2018), the last good to 8%. The cores are frozen, so their polarisation is left out. The atoms described are any H, any hydroxyl's O, the nearest metal to any H on metal and, where electrons are trapped, the nearby metal or pair of metals whose spheres gain most s electrons in r²SCAN. Beside an H, those must also match the metals that hold the electrons in our DFT code. If that leaves no O or no metal, the most changed one is added, which is that within 4 Å whose 1s level the defect moves most, up or down. In, Ga and Zn count as bonded to O within 2.65, 2.35 and 2.5 Å, and to H within 2.45, 2.2 and 2.25, and H to O within 1.3.", "film's_making": "The film is modelled by 6 cubic, periodic and stoichiometric cells of 150 atoms, with no surface and no hydrogen of their own. A learned potential cooled each from a melt, at 30 K/ps from 1,900 to 700 K, at no pressure. Most compositions were cooled more slowly, but those like this one then tend to crystallise. 2 more of this film's cells were dropped for beginning to crystallise. r²SCAN relaxed the cells to zero pressure, though a cube keeps a shear stress of about 1 GPa, and aged them: it put a vacancy (neutral, and +2) or a proton at each O, or a hydride beside each metal atom, relaxed, undid that and relaxed again, and kept any form that was over 0.04 eV lower with no O–O or metal–metal bond. A wider search can still find lower ones. A sputtered or ALD film isn't made so, and its structure may differ.", "known_errors": "Against PySCF's r²SCAN with all electrons in 11 small molecules, the gradients at In, Ga and Zn were on average 10 to 12% too small with the usual potentials, and 2 to 4% with semicore ones, which free the next s and p shells. With either they were about 4% too small at O, and 3% too large at H. In four cells of amorphous InGaZnO₄, semicore potentials raised In's by 10%, Ga's by 9% and Zn's by 4%. No value here is corrected for that. In five defects' cells with the usual potentials, a cutoff of 600 eV or four k-points moved an element's in r²SCAN by under 1% on average. No larger cell was tried, and no second code has repeated a film.", "lab_check": "Against seven measured couplings of Zn, Ga and O in crystalline oxides and hydroxides, r²SCAN's median miss was 20%, which misses our bar of 15%, LAK's 20% and HSE06's 18%. r²SCAN's were 20 to 26% too small at three Ga, 43% at the one Zn, and up to 17% too large at three O. With semicore potentials, which we tried afterwards, its median miss was 18%. We found none at In or H, or in a film.", "series": "Quadrupole couplings: pairs of H in oxygen vacancies in amorphous In–Zn oxide (In:Zn = 1:5)", "cell": {"name": "cell 2, site 143", "atoms_with_no_defect": "In12 Zn60 O78", "side_Å": 12.24, "film's_density_g/cm³": 5.92}, "charge": "+2", "hydrogen_is": "one H on metal and a hydroxyl", "metals_about_the_vacant_site_in_the_perfect_film": "InZn3", "atoms_within_4_Å_of_the_defect_or_described_below,_by_their_numbers_in_this_cell,_xyz_in_Å": "the vacant site: 0.45 0.37 -0.41; H 149: 0.00 0.00 0.00; H 150: 1.33 -2.52 2.75; O 92: 1.05 -3.21 2.11; Zn 14: -0.18 -1.37 -1.00; Zn 29: 0.84 0.31 1.77; O 115: 2.44 -1.33 3.92; In 6: -1.43 1.51 0.36; O 106: -0.16 -0.89 2.82; Zn 44: -0.76 -2.35 1.60; Zn 32: 0.50 -1.33 4.75; Zn 57: 2.36 -3.30 0.61; O 78: -0.75 2.25 -1.56; O 127: 0.35 -3.41 5.00; In 4: 0.50 -4.91 3.43; O 123: -0.14 2.05 1.90; Zn 68: 2.49 1.23 -2.18; O 116: 1.60 -2.20 -0.86; O 120: -2.68 -0.04 1.07; O 107: 2.67 0.51 1.48; In 3: 3.85 -1.07 2.31; O 146: -1.63 -2.45 -0.17; O 147: -0.73 -1.09 -2.81; Zn 37: -1.34 0.85 -2.85; Zn 43: 3.66 -2.36 5.04; Zn 50: 3.25 -1.24 -1.12; O 96: -2.08 -2.72 2.98; Zn 23: 0.69 3.58 -1.76; O 111: 4.04 -2.16 0.48; O 93: 1.69 0.55 -3.77; O 113: 2.51 -5.20 0.67; O 82: 2.62 2.99 -1.59; O 139: 4.88 -2.62 3.39; O 148: 4.04 0.54 -1.14; Zn 15: -1.63 -3.55 4.68; In 5: -3.44 -1.33 -0.64; O 84: 2.13 -5.96 4.07; O 133: -3.16 0.24 -2.06; Zn 35: -2.17 -0.69 3.09; Zn 20: 2.76 0.48 4.90; Zn 16: 0.78 -1.14 -4.10", "nuclei": [{"nucleus": "²H of atom 149", "is": "an H on metal", "neighbours_(and_how_many_O_each_metal_has)": "Zn at 1.70 Å (3 O), Zn at 1.98 Å (3 O), In at 2.11 Å (4 O); nearest O at 2.80 and 2.84 Å", "C_Q_MHz": {"r²SCAN": 0.045, "LAK": 0.046, "HSE06": 0.047}, "η": {"r²SCAN": 0.54, "LAK": 0.55, "HSE06": 0.55}}, {"nucleus": "²H of atom 150", "is": "a hydroxyl's H", "neighbours_(and_how_many_O_each_metal_has)": "nearest O at 0.983 and 2.01 Å; its O has Zn at 2.00 Å (4 O), Zn at 2.07 Å (4 O), In at 2.22 Å (5 O)", "C_Q_MHz": {"r²SCAN": 0.241, "LAK": 0.24, "HSE06": 0.242}, "η": {"r²SCAN": 0.05, "LAK": 0.06, "HSE06": 0.06}}, {"nucleus": "¹⁷O of atom 92", "is": "a hydroxyl's O", "neighbours_(and_how_many_O_each_metal_has)": "Zn at 2.00 Å (4 O), Zn at 2.07 Å (4 O), In at 2.22 Å (5 O); H at 0.983 Å", "from_the_defect_Å": 0.98, "in_the_perfect_film": "Zn at 1.92 Å (4 O), Zn at 1.96 Å (4 O), In at 2.12 Å (5 O), Zn at 2.13 Å (4 O)", "moved_from_there_Å": 0.13, "in_the_perfect_film_in_r²SCAN": {"C_Q_MHz": 2.83, "η": 0.54}, "C_Q_MHz": {"r²SCAN": -4.68, "LAK": -5.02, "HSE06": -4.7}, "η": {"r²SCAN": 0.46, "LAK": 0.39, "HSE06": 0.49}}, {"nucleus": "⁶⁷Zn of atom 14", "is": "the nearest metal to an H on metal", "neighbours": "O at 1.91, 1.96 and 2.00 Å; H at 1.70 Å; nearest metal Zn at 2.84 Å", "from_the_defect_Å": 1.7, "in_the_perfect_film": "O at 1.91, 1.96, 1.97 and 2.01 Å; nearest metal Zn at 2.76 Å", "moved_from_there_Å": 0.09, "in_the_perfect_film_in_r²SCAN": {"C_Q_MHz": 15.3, "η": 0.81}, "C_Q_MHz": {"r²SCAN": 12.2, "LAK": 12.2, "HSE06": 12.4}, "η": {"r²SCAN": 0.88, "LAK": 0.89, "HSE06": 0.91}}], "other_atoms_within_4_Å": {"columns": "the atom (and its neighbours), its distance from the defect in Å, C_Q in MHz in the perfect film in r²SCAN, the same here in r²SCAN, LAK and HSE06, and η here in r²SCAN", "rows": ["Zn 29 (3 O and 1 H, was 4 O) 1.98 -20.2 36.9 37.4 37.6 0.76", "O 115 (InZn3) 2.01 -1.55 -2.43 -2.31 -2.60 0.40", "In 6 (4 O and 1 H, was 5 O) 2.11 169 203 201 213 0.40", "O 106 (Zn4) 2.21 2.21 3.11 3.04 3.17 0.75", "Zn 44 (4 O) 2.38 14.9 20.0 20.5 20.5 0.57", "Zn 32 (5 O, was 4 O) 2.46 28.5 16.0 16.4 16.0 0.39", "Zn 57 (4 O) 2.50 22.1 -20.9 -21.3 -21.7 0.84", "O 78 (InZn3) 2.51 -2.50 2.63 2.48 2.75 0.93", "O 127 (InZn3) 2.61 -1.98 -1.36 -1.32 1.38 0.92", "In 4 (5 O) 2.62 -104 198 196 210 0.63", "O 123 (InZn3) 2.80 3.17 3.35 3.09 3.57 0.61", "Zn 68 (3 O, was 4 O) 2.83 22.5 45.9 46.8 46.9 0.51", "O 116 (Zn4) 2.84 1.58 1.88 1.79 1.93 0.38", "O 120 (In3Zn) 2.89 3.30 3.02 2.87 3.16 0.63", "O 107 (InZn2, was InZn3) 2.92 3.83 3.83 3.60 3.94 0.43", "In 3 (5 O) 2.94 120 131 129 139 0.69", "O 146 (InZn3) 2.95 -3.65 -3.54 -3.51 -3.66 0.81", "O 147 (Zn4) 3.04 2.02 2.41 2.35 2.45 0.75", "Zn 37 (4 O) 3.06 21.2 18.7 19.1 18.9 0.30", "Zn 43 (4 O) 3.28 29.9 -26.3 -26.6 -27.4 0.98", "Zn 50 (4 O) 3.30 25.1 25.6 25.9 26.0 0.88", "O 96 (Zn4) 3.42 -2.27 -2.21 -2.13 -2.23 0.26", "Zn 23 (4 O) 3.49 14.3 13.6 13.9 13.9 0.53", "O 111 (InZn3) 3.55 -2.87 2.74 2.67 2.83 0.97", "O 93 (Zn4) 3.58 -1.67 -3.04 -2.93 -3.09 0.34", "O 113 (Zn4) 3.59 2.08 -2.36 -2.24 -2.44 0.81", "O 82 (Zn4) 3.60 -2.60 3.31 3.06 3.50 0.38", "O 139 (InZn3) 3.61 -1.39 -1.14 -1.10 1.19 0.91", "O 148 (InZn3) 3.67 -2.96 -2.97 -2.87 -3.03 0.47", "Zn 15 (4 O) 3.68 18.3 17.9 18.3 18.4 0.84", "In 5 (5 O) 3.74 237 248 245 260 0.62", "O 84 (In2Zn2) 3.77 -2.07 -2.11 -1.91 -2.30 0.93", "O 133 (InZn3) 3.78 -2.55 -2.63 -2.55 -2.80 0.24", "Zn 35 (5 O) 3.84 17.7 23.5 24.0 23.6 0.17", "Zn 20 (4 O) 3.96 19.4 23.4 23.9 23.7 0.19", "Zn 16 (4 O) 4.00 -17.5 12.6 13.0 12.8 0.78"]}, "run_times": ["r²SCAN ground state, with core levels and field gradients, in VASP, 2 runs (150 to 151 atoms): 463 to 478 s each on 16 vCPUs (Intel Xeon).", "LAK ground state, with core levels and field gradients, in VASP (151 atoms): 786 s on 16 vCPUs (AMD EPYC).", "HSE06 ground state, with core levels and field gradients, in VASP (151 atoms): 2,438 s on 16 vCPUs (AMD EPYC)."]}